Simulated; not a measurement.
{"formula": "CeAsO3", "space_group": "P2_1/c", "property": "band gap and magnetic moments under pressure", "method": {"name": "r²SCAN+U (U = 1 eV on Ce), from cells of slightly less and more volume with the shape and atoms relaxed, at 0 K", "program": "dft", "known_error": "In our tests of r²SCAN on nine mostly stiff crystals without moments, the gap's dE/d ln V was on average 1.0 eV from the measured one and its dE/dP 7 meV per GPa, though a soft crystal's error per GPa can be many times that, and those tests say nothing of a magnet's slopes."}, "notes": ["The remaining notes are on the crystal's structure and ground state.", "In our tests on UO₂, CeO₂ and CeF₃, the gap in r²SCAN+U was about 1 to 3 eV too narrow (against the measured gaps in Chen and Kaltsoyannis, J. Phys. Chem. C 126, 11426, 2022; Lukens et al., Chemical Science, 2023; and Itoh et al., Journal of Luminescence, 2009).", "r²SCAN+U can choose the wrong magnetic order, or give one to a crystal that really has none."], "caution": "Some of these results are doubtful; see the notes after them.", "structure": {"cell": {"a": 9.097, "b": 7.835, "c": 8.286, "beta": 103.49}, "sites": [["Ce", "4e", 0.0123, 0.1881, 0.343], ["Ce", "4e", 0.4033, 0.1638, 0.7761], ["As", "4e", 0.205, 0.5173, 0.5485], ["As", "4e", 0.3122, 0.5896, 0.9379], ["O", "4e", 0.1115, 0.6076, 0.9114], ["O", "4e", 0.1321, 0.1726, 0.1173], ["O", "4e", 0.1557, 0.0322, 0.8321], ["O", "4e", 0.3125, 0.1364, 0.4577], ["O", "4e", 0.3805, 0.6339, 0.148], ["O", "4e", 0.395, 0.0383, 0.0887]], "relaxed_in": "r²SCAN+U (U = 1 eV on Ce)", "starting_structure": "a calculated one from the Materials Project"}, "values": {"gap_slope_with_pressure_meV_per_GPa": null, "gap_slope_with_log_volume_eV": null, "least_direct_gap_slope_with_log_volume_eV": null, "log_moment_slope_with_log_volume": 0.05, "hydrostatic_bulk_modulus_GPa": 92.1}, "ground_state": {"method": "r²SCAN+U", "program": "dft", "energy_above_hull_meV_per_atom": 6, "band_gap_eV": 1.83, "magnetic_order": "ferromagnetic", "kind_of_order_is_decided_in_this_method": false}, "notes_on_the_results": {"notes": ["With 2% less and more volume (steps of 0.02 in ln V), and the shape and atoms relaxed, in the same magnetic order, the pressure changes by +1.96 and −1.73 GPa, which is a bulk modulus of 92.1 GPa. Each 1% of volume changes a by 0.53%, b by 0.34% and c by 0.18%, and the angles too.", "The r²SCAN+U gap changes by −53 meV when squeezed and by +44 meV when stretched. Those make no single slope. The squeezed side alone gives a dE/d ln V of 2.66 eV and the stretched side 2.21, and neither counts as a result.", "The least direct gap changes by −54 meV when squeezed and by +45 meV when stretched. Those make no single slope. The squeezed side alone gives a dE/d ln V of 2.70 eV and the stretched side 2.23, and neither counts as a result.", "The integral of the spin density's size, which is 0.22 μB per atom, changes by −0.11% when squeezed and by +0.08% when stretched, so d ln m/d ln V is 0.05. The net moment doesn't change.", "The remaining notes are on the crystal's structure and ground state.", "Learned potentials relaxed some other structures of this formula and put them higher, and DFT didn't calculate them, so one may still be lower.", "The magnetic order is undecided, since the lowest states are too close to rank with confidence."]}, "run_times": {"this_property": ["r²SCAN+U relaxation in a fixed cell, 9 runs (40 atoms, 72 k-points, spin-polarised): from 6.9 min (5 steps) to 49 min (9 steps) on 16 vCPUs, summing to 3.8 h.", "r²SCAN+U single point with band energies, 3 runs (40 atoms, 72 k-points, spin-polarised): from 3.6 min to 13 min (both of those: bands at 47 k-points) on 16 vCPUs, summing to 28 min.", "Together these used 67 vCPU-hours."]}}